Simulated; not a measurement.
{"formula": "GaAlSb2", "space_group": "I-42d", "property": "spin–orbit splittings at the band edges", "method": {"name": "r²SCAN with spin–orbit coupling", "program": "dft", "known_error": "In our tests on 11 semiconductors with no atom heavier than tellurium, r²SCAN's split-off energies were typically 5% under the measured ones (in Carrier and Wei, arXiv:cond-mat/0403409), while its gaps are usually too narrow, and its spin splittings have had only one test against measurement (Sakano et al., arXiv:1205.3005)."}, "notes": ["The bands, and so the gap, were made self-consistent with spin–orbit coupling, with no atom moved.", "Coordinates of k are in the reciprocal axes of the conventional cell.", "The remaining notes are on the crystal's structure and ground state.", "Without spin–orbit coupling, a narrow gap in r²SCAN+rVV10 of a compound of Sb, Te, Hg or Tl can be too wide as well as too narrow.", "With spin–orbit coupling a gap in r²SCAN+rVV10 is usually too narrow, so it needn't be nearer the real one than the gap without."], "structure": {"cell": {"a": 6.141, "c": 12.228}, "sites": [["Ga", "4a", 0, 0, 0], ["Al", "4b", 0, 0, 0.5], ["Sb", "8d", 0.2476, 0.25, 0.125]], "relaxed_in": "r²SCAN+rVV10", "starting_structure": "a calculated one from the Alexandria database"}, "values": {"r²SCAN_gap_without_the_coupling_eV": 1.12, "r²SCAN_gap_with_the_coupling_eV": 0.91, "valence_top_at": "Γ", "conduction_bottom_at": "near k = (0.49, 0.49, 0)", "valence_split_off_energy_eV": 0.68, "valence_spin_splitting_meV": 0, "valence_spin_splitting_coefficient_α_eV_Å": "under 0.05", "conduction_spin_splitting_meV": 11}, "ground_state": {"method": "r²SCAN+rVV10", "program": "dft", "energy_above_hull_meV_per_atom": 3, "magnetic_order": "none"}, "notes_on_the_results": {"notes": ["Without the coupling, the valence edge at Γ has three levels within 27 meV. With it, the second pair of levels there lies 19 meV lower than the first, and the third 690 meV lower. That fits one threefold level which the crystal field has split, with a split-off energy of 681 meV, though the levels' orbitals weren't examined.", "Without the coupling, the conduction edge isn't a threefold level that lies clear of the other bands, so it gets no split-off energy.", "Spins at the valence edge: the band's two branches lie within 1 meV of each other. Near Γ they have no splitting that is linear in k, or one with a coefficient under 0.05 eV Å.", "Spins at the conduction edge: the band's two branches lie 11 meV apart. The edge lies 0.010 Å⁻¹ from the zone-boundary point k = (0.5, 0.5, 0), where time reversal makes them meet, and 1.8 meV lower than the band there. At that point another level lies only 10 meV away, so no one linear coefficient describes it. In the directions that were tried, a step of 0.004 Å⁻¹ parts the two levels nearest the gap as an α of up to 0.53 eV Å would, which doesn't count."]}, "run_times": {"this_property": ["r²SCAN single point, 2 runs (8 atoms): 7 s (36 k-points) and 7 s (200 k-points) on 4 vCPUs (AMD EPYC).", "r²SCAN single point with band energies, 2 runs (8 atoms, 36 k-points): 8 s (bands at 31 k-points) and 10 s (bands at 49 k-points) on 4 vCPUs (AMD EPYC).", "r²SCAN+SOC single point with band energies (8 atoms, 36 k-points, with a search for the band edges over many further k-points): 19 s on 16 vCPUs (AMD EPYC).", "Together these used 7.2 vCPU-minutes."]}}